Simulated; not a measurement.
{"formula": "Sc6Ru5Al", "space_group": "Immm", "property": "electric field gradients and quadrupole couplings", "method": {"name": "r²SCAN", "program": "dft", "known_error": "In our tests on 74 crystals, 83 quadrupole couplings of various elements lay typically 10% from the measured ones, and within 25% four times in five, though small ones can be far off."}, "notes": ["The gradients are for atoms at rest. Vzz is the tensor's principal value of largest size. A coupling is the size of eQVzz/h, for the isotope's tabulated quadrupole moment Q (Stone, IAEA, INDC(NDS)-0833, 2021). A site's number counts its element's sites in the structure's order."], "structure": {"cell": {"a": 4.546, "b": 6.49, "c": 13.593}, "sites": [["Sc", "4g", 0, 0.2333, 0], ["Sc", "8l", 0, 0.2584, 0.3277], ["Ru", "2b", 0, 0.5, 0.5], ["Ru", "4i", 0, 0, 0.1678], ["Ru", "4j", 0.5, 0, 0.3403], ["Al", "2c", 0.5, 0.5, 0]], "relaxed_in": "r²SCAN", "starting_structure": "a calculated one from the Alexandria database"}, "values": {"sites": {"Sc1": {"Vzz_1e21_V_per_m2": 1.09, "asymmetry": 0.51, "isotope": "45Sc", "quadrupole_coupling_size_MHz": 5.78, "highest_NQR_line_MHz": 1.2}, "Sc2": {"Vzz_1e21_V_per_m2": 0.71, "asymmetry": 0.26, "isotope": "45Sc", "quadrupole_coupling_size_MHz": 3.78, "highest_NQR_line_MHz": 0.804}, "Ru1": {"Vzz_1e21_V_per_m2": 6.01, "asymmetry": 0.62, "isotope": "101Ru", "quadrupole_coupling_size_MHz": 66.8, "highest_NQR_line_MHz": 18.8}, "Ru2": {"Vzz_1e21_V_per_m2": 0.7, "asymmetry": 0.51, "isotope": "101Ru", "quadrupole_coupling_size_MHz": 7.75, "highest_NQR_line_MHz": 2.22}, "Ru3": {"Vzz_1e21_V_per_m2": -2.11, "asymmetry": 0.7, "isotope": "101Ru", "quadrupole_coupling_size_MHz": 23.5, "highest_NQR_line_MHz": 6.54}, "Al": {"Vzz_1e21_V_per_m2": 0.62, "asymmetry": 0.04, "Vzz_axis": "along b", "isotope": "27Al", "quadrupole_coupling_size_MHz": 2.2, "highest_NQR_line_MHz": 0.659}}}, "ground_state": {"method": "r²SCAN", "program": "dft", "energy_above_hull_meV_per_atom": 0, "magnetic_order": "none"}, "notes_on_the_results": {"notes": ["By Löwdin's projections, Al's p orbital along the axis of Vzz holds 0.86 electrons, and the two across it 0.90 each on average. These counts move charge from anions to cations, so they compare only between sites with like neighbours, and to about 0.03 electron. In our tests an imbalance of under 0.2 electron followed the gradient poorly.", "At Sc1, Sc2, Ru1, Ru2 and Ru3, a coarser mesh of k-points may change the gradient by up to a quarter, or by 0.04 × 10²¹ V/m² where it is small."]}, "run_times": {"this_property": ["r²SCAN single point with electric field gradients, 2 runs (12 atoms): 12 s (480 k-points) and 16 s (960 k-points) on 16 vCPUs (AMD EPYC).", "r²SCAN single point (12 atoms, 480 k-points): 15 s on 16 vCPUs (AMD EPYC).", "Together these used 11 vCPU-minutes."]}}